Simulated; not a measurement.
{"formula": "TiV2As3", "space_group": "Pmc2_1", "property": "magnetic ground state among collinear orders", "method": {"name": "r²SCAN", "program": "dft", "known_error": "On metals of V to Ni other than oxides and halides in our tests, it told rightly whether a magnet has a net moment or is an antiferromagnet in 82 of 96, made strong magnets' net moments 14% too large on average, and gave moments to 13 of 22 that have no magnetic order. Its competing phases and elements may have used any of our builds. Put on one zero, their energies agreed within 0.13 meV per atom in nine of ten, but about one magnetic run in fifty ended in another state."}, "notes": ["The moments are spins alone, and a site's is that within a sphere whose radius is about 0.4 of its atom's shortest bond.", "A label such as V1 counts that element's sites, in the structure's order.", "Plain r²SCAN's moments in the antiferromagnetic metals that we tested were about right where the measured ones are large, but 1 to 2 μB too high where those are about 2 μB or less. Plain r²SCAN also gives moments, small or large, to many metals that have no magnetic order."], "caution": "Some of these results are doubtful; see the notes after them.", "structure": {"cell": {"a": 3.394, "b": 9.7, "c": 5.966}, "sites": [["Ti", "2a", 0, 0.1133, 0], ["V", "2a", 0, 0.2213, 0.4855], ["V", "2b", 0.5, 0.4694, 0.4977], ["As", "2a", 0, 0.3817, 0.7943], ["As", "2b", 0.5, 0.0674, 0.6716], ["As", "2b", 0.5, 0.2876, 0.1903]], "relaxed_in": "r²SCAN", "starting_structure": "a calculated one from the Alexandria database"}, "values": {"magnetic_order": "antiferromagnetic", "kind_of_order_is_decided_in_this_method": true, "net_moment_μB_per_formula_unit": 0.0, "site_moments_μB": {"Ti": [0.49, -0.49], "V1": [1.47, -1.47], "V2": [1.49, -1.49], "As1": [0.04, -0.04], "As2": [0.08, -0.08], "As3": [0.06, -0.06]}, "list_of_orders": [{"order": "the ground state's order (spins opposed in all of the V1–V2 pairs at 2.95 Å, all of the V2–V2 pairs at 3.04 Å and none of the V1–V1 pairs at 5.23 Å)", "energy_meV_per_magnetic_atom": -167}, {"order": "spins opposed in all of the V1–V2 pairs at 2.95 Å, all of the V2–V2 pairs at 3.04 Å and all of the V1–V1 pairs at 5.23 Å", "energy_meV_per_magnetic_atom": -130}, {"order": "spins opposed in all of the V1–V2 pairs at 2.95 Å, none of the V2–V2 pairs at 3.04 Å and none of the V1–V1 pairs at 5.23 Å", "energy_meV_per_magnetic_atom": -129}, {"order": "parallel spins (1.1 μB on V)", "energy_meV_per_magnetic_atom": 0}]}, "ground_state": {"method": "r²SCAN", "program": "dft", "energy_above_hull_meV_per_atom": 96}, "notes_on_the_results": {"notes": ["By their coarse meshes of k-points, the list's energies can be several meV off.", "Spins are opposed in all of the V1–V2 pairs at 2.95 Å and in all of the V2–V2 pairs at 3.04 Å.", "This is the lowest state found from 27 collinear starts. The list's distances and energies, per V, are from rougher runs with fewer k-points, on one structure close to the final one. With the two compared states relaxed and with the full k-points, this state lies 29 meV per V below the state that parallel spins led to. The list leaves out further states, from −110 up."]}}